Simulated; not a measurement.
{"formula": "CaCu5Al7", "space_group": "Imm2", "property": "surface energy and work function", "of": {"face": "(1 1 0)", "terminations": ["CaCu2Al2, with Al at 1.26 Å beneath it as cut", "Al, with Al at 0.27 Å and Cu3Al at 0.93 Å beneath it as cut"]}, "method": {"name": "r²SCAN on a slab", "program": "dft", "known_error": "In our r²SCAN tests, work functions were 0.2 eV too low on average and up to 0.7 (37 faces of 16 crystals), and five elements' mean surface energies within 21% of measurement; compounds' are untested."}, "notes": ["The surface stress is rough: in our test on one face of a metal, it went from 0.8 to 1.9 N/m with the mesh and the thickness.", "The cut breaks 20.6 Al–Al (2.75 to 3.17 Å), 18.3 Cu–Al (2.50 to 2.74 Å), 9.2 Ca–Al (3.03 to 3.23 Å), 6.9 Ca–Cu (3.21 to 3.33 Å) and 6.9 Cu–Cu (2.53 to 2.56 Å) bonds per nm², for the two new faces together.", "The slab's two sides differ, so its energy and stress are their means, and any pair of numbers is in the order of the terminations.", "The slab is bare and stoichiometric. A learned potential (PET-OMat) chose its cut and starting positions, from which r²SCAN relaxed it, with its middle held. A reconstruction may have been missed, and no other thickness was tried."], "structure": {"cell": {"a": 5.082, "b": 8.704, "c": 8.655}, "sites": [["Ca", "2a", 0, 0, 0], ["Cu", "2b", 0, 0.5, 0.274], ["Cu", "8e", 0.2486, 0.2523, 0.7499], ["Al", "2a", 0, 0, 0.3517], ["Al", "2a", 0, 0, 0.6561], ["Al", "2b", 0, 0.5, 0.7303], ["Al", "4d", 0, 0.2882, 0.4946], ["Al", "4d", 0, 0.3484, 0.0099]], "relaxed_in": "r²SCAN", "starting_structure": "a calculated one from the Alexandria database", "slab": {"atoms": 39, "thickness_A": 13.2, "surface_cell": {"a": 6.64, "b": 6.64, "gamma": 98.7}}}, "values": {"mean_surface_energy_J_per_m2": 1.38, "work_function_eV": [3.75, 4.23], "mean_tensile_surface_stress_averaged_over_directions_N_per_m": 0.9, "outer_atoms_move_out_from_slab_middle_A": [{"Cu": -0.09, "Al": {"least": -0.2, "greatest": -0.02}, "Ca": 0.24}, {"Al": -0.25}]}, "ground_state": {"method": "r²SCAN", "program": "dft", "energy_above_hull_meV_per_atom": 0, "magnetic_order": "none"}, "notes_on_the_results": {"notes": ["Another cut of this face gives 1.38 J/m², as the mean of its two sides."]}, "run_times": {"this_property": ["The learned potential PET-OMat, first guess at the structure, which DFT may not use (13 atoms): 11 s on 4 vCPUs (AMD EPYC).", "The learned potential PET-OMat, screening and relaxations of candidate slabs, 4 runs (at most 112 atoms): from 47 s (1 face) to 3.7 min (12 faces) on 16 vCPUs, summing to 6.7 min.", "r²SCAN relaxation in a fixed cell, 6 runs (cell with vacuum): from 47 s (39 atoms, 36 k-points, 4 steps) to 7.6 min (78 atoms, 20 k-points, 6 steps) on 16 vCPUs, summing to 15 min.", "r²SCAN single point, 11 runs: from 20 s (13 atoms, 11×11×11 k-mesh) to 6.9 min (78 atoms, 45 k-points, cell with vacuum) on 16 vCPUs, summing to 20 min.", "Together these used 11 vCPU-hours.", "These runs were for 6 cuts of its faces together."]}}